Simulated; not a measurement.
{"formula": "Cs3Rb3Zn2O5", "space_group": "Cm", "property": "effective masses", "method": {"name": "r²SCAN without spin–orbit coupling or phonons, as the bare bands' conductivity masses, averaged over each edge's carriers at 300 K", "program": "The DFT code and BoltzTraP2 26.3.1", "known_error": "We have no test on bands as narrow as its holes', whose masses depend strongly on the functional, and whose real carriers often hop as small polarons, while in our tests the electrons' masses of 12 semiconductors were 8% off HSE06's."}, "notes": ["A carrier's mass is the harmonic mean over directions.", "The distance to the next band is the least at one k-point, among the states within 0.1 eV of the edge.", "Coordinates of k are in the reciprocal axes of the conventional cell.", "The remaining notes are on the crystal's structure and ground state.", "The gap of an oxide of Zn, Cd, In or tetravalent Sn in r²SCAN is often half the real one."], "values": {"electron_mass_mₑ": 0.42, "electron_masses_by_direction_mₑ": {"at 6° from [101]": 0.38, "along b": 0.41, "at 5° from [10−1]": 0.48}, "electron_density_of_states_mass_mₑ": 0.41, "effective_density_of_conduction_states_at_300_K_per_cm3": 6.6e+18, "conduction_bottom_at": "Γ", "distance_to_the_next_conduction_band_eV": 1.35, "hole_mass_mₑ": 15, "hole_masses_by_direction_mₑ": {"at 16° from [101]": 7.9, "along b": 20, "at 17° from [10−1]": 37}, "hole_density_of_states_mass_mₑ": 17, "effective_density_of_valence_states_at_300_K_per_cm3": 1.8e+21, "valence_top_at": "zone-boundary point k = (0, 1, 0)", "distance_to_the_next_valence_band_eV": 0.0}, "structure": {"cell": {"a": 7.216, "b": 12.195, "c": 7.072, "beta": 94.92}, "sites": [["Cs", "2a", 0, 0, 0], ["Cs", "4b", 0.1504, 0.2595, 0.3262], ["Rb", "2a", 0.3002, 0, 0.6498], ["Rb", "4b", 0.1483, 0.2824, 0.8196], ["Zn", "2a", 0.448, 0, 0.1457], ["Zn", "2a", 0.8332, 0, 0.5257], ["O", "2a", 0.5907, 0, 0.3888], ["O", "4b", 0.3615, 0.1321, 0.0321], ["O", "4b", 0.4458, 0.3676, 0.6073]], "relaxed_in": "r²SCAN", "starting_structure": "a calculated one from the Open Quantum Materials Database"}, "ground_state": {"method": "r²SCAN", "program": "dft", "energy_above_hull_meV_per_atom": 14, "magnetic_order": "none"}, "run_times": {"this_property": ["r²SCAN single point with band energies, 5 runs (13 atoms, 32 k-points): from 14 s (bands at 55 k-points) to 42 s (bands at 251 k-points) on 16 vCPUs (Intel Xeon), summing to 2.4 min.", "r²SCAN single point with band energies (13 atoms, 32 k-points, bands at 42 k-points): 31 s on 4 vCPUs (Intel Xeon).", "BoltzTraP2, band interpolation and Boltzmann transport (13 atoms, 6 bands, 600 irreducible k-points): 23 s on 4 vCPUs (Intel Xeon).", "Together these used 41 vCPU-minutes."]}}